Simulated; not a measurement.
{"formula": "Zn4P6ON12", "space_group": "I-43m", "property": "pair of antisites", "of": {"defect": "N and O on each other's sites", "charge": 0}, "method": {"name": "r²SCAN supercell, relaxed in a fixed cell", "program": "dft", "known_error": "It wasn't checked against measurement; in our tests larger cells changed it by up to 0.52 eV, and may change it by more where the two atoms aren't neighbours or leave their sites."}, "notes": ["Two nearby atoms of unlike elements, from among N and O, were exchanged in a supercell of 92 atoms that repeats every 11.3 Å, and all atoms were relaxed in the fixed cell.", "Only the neutral defect was calculated, though in a crystal with a gap a charged one may cost less.", "The remaining notes are on the crystal's structure and ground state.", "The gap in r²SCAN is typically 20 to 30% too narrow, by our tests."], "caution": "Some of these results are doubtful; see the notes after them.", "values": {"energy_to_exchange_two_nearby_atoms_eV": 0.79}, "structure": {"cell": {"a": 8.023}, "sites": [["Zn", "8c", 0.1483, 0.1483, 0.1483], ["P", "12d", 0.25, 0.5, 0], ["O", "2a", 0, 0, 0], ["N", "24g", 0.1374, 0.1374, 0.4015]], "relaxed_in": "r²SCAN", "starting_structure": "a calculated one from the Materials Project"}, "ground_state": {"method": "r²SCAN", "program": "dft", "energy_above_hull_meV_per_atom": 0, "magnetic_order": "none"}, "notes_on_the_results": {"notes": ["The pair is N–O (3.58 Å), whose exchange takes 0.79 eV.", "The mean distance to the atoms that were nearest to each site goes from 1.63 to 1.64 Å with O on N's site (2 P) and from 2.06 to 1.94 Å with N on O's site (4 Zn).", "The crystal's gap in r²SCAN is 3.52 eV, and the swap leaves no level deep in it, and no free electrons or holes.", "A learned potential (PET-OMat) gave DFT its first guess, and found no other low minimum by pushing the atoms around this pair, leaving aside any in which it goes back. The relaxation kept any symmetry that the pair has, which may be all that stops its atoms from going back."]}, "run_times": {"this_property": ["The learned potential PET-OMat, relaxations of a supercell with an antisite pair (92 atoms, 1 defect position): 70 s on 16 vCPUs (AMD EPYC).", "r²SCAN relaxation in a fixed cell, 2 runs (92 atoms, 2×2×2 k-mesh): 21 s (4 steps) and 22 s (5 steps) on 16 vCPUs (AMD EPYC).", "r²SCAN single point, 3 runs (92 atoms): from 31 s to 35 s (both of those: 2×2×2 k-mesh, spin-polarised) on 16 vCPUs (AMD EPYC), summing to 98 s.", "r²SCAN single point (23 atoms, 4×4×4 k-mesh): 12 s on 4 vCPUs (AMD EPYC).", "r²SCAN single point (23 atoms, 32 k-points): 6 s on 4 vCPUs (Intel Xeon 6975P-C).", "Together these used 57 vCPU-minutes.", "Its runs, timed or not, include those on the perfect crystal."]}}